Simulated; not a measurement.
{"property": "capture of carriers at a defect's level", "host": "α-Al₂O₃", "formula": "Al2O3", "space_group": "R-3c", "defect": "an interstitial Cu", "symbol": "Cu_i", "level": "(+2/+1)", "series": ["Capture at the levels of Cu_i in α-Al₂O₃", "Capture at the (+2/+1) level of Cu_i in α-Al₂O₃, alone and with a neighbouring defect", "Capture at the (+2/+1) level of interstitials in α-Al₂O₃", "Capture at the (+2/+1) level of interstitial Cu, in several hosts"], "method": "Every value is calculated by DFT, and not measured, in our plane-wave PAW DFT code. Each is under its method's name: the screened hybrid HSE06; DD-r²SCAN, which is r²SCAN with a share of 1/ε∞ = 0.322 of unscreened exact exchange; the middle-range hybrid HISS; or plain r²SCAN, whose gap is too narrow. The cell has 190 sites, on r²SCAN's lattice, with one mean-value k-point and smooth cutoffs centred on 510 eV (HSE06 and HISS) and 540 eV (DD-r²SCAN and r²SCAN). Each charge's start came from a search of many sites, shapes and spins in r²SCAN and HSE06, on an earlier build. HSE06 relaxed those starts. To find two states that a downhill path joins, one charge's structure is then given the other charge and relaxed. Each method relaxed both states at those spins, and followed each along the line through the minima, with closed shells kept unpolarised. Lower electronic states were searched for at both minima's structures, and not at the other points. The points take a looser SCF tolerance than the default, which moved a test's energy by under 0.2 meV. Where the carrier leaves its orbital on the defect, the difference of the two curves is extended as a straight line. Levels have Kumagai and Oba's correction (Phys. Rev. B 89, 195205), and count from that method's own band edges. The ions beyond the cell are added, as a second vibration that a point charge displaces, to the relaxation energies, Huang–Rhys factors, light, barriers and cross-sections. Cross-sections follow Alkauskas, Yan and Van de Walle (Phys. Rev. B 90, 075202), on each method's anharmonic curves. All take HSE06's electron–phonon coupling with the bands within 26 meV of the edge, uncorrected for the cell's charge, and a point charge's Sommerfeld factor at HSE06's harmonic mean mass. That analysis is by our own code. There is no spin–orbit coupling, dispersion term, vibrational entropy or narrowing of the gap by vibrations.", "lab_check": {"result": "This kind missed most of the marks that were set before it was compared with measurements. Only its levels passed. The figures are HSE06's, mostly for Si, Ge and GaN, and no gate oxide or silicon nitride was checked.", "levels": "Passed in HSE06 and DD-r²SCAN, and missed in the other two. 55 of 57 were found, and missed by 0.13 eV on average (10% of the gap), and by up to 0.67. DD-r²SCAN's missed by 0.13, HISS's by 0.18 and r²SCAN's by 0.28. Differences within a host missed by 0.14 eV, which is 90% of their mean size, though those over 0.2 eV had the right sign in 93% of pairs. The only three in oxides (Ga₂O₃ and ZnO) were all about 0.4 eV too shallow (34 to 71% of their depth). HSE06's gaps of GaN and AlN are 8% too narrow, and the other hybrids' 5 to 16% too wide. Oxides' gaps may be further off.", "relaxation_energies": "Missed. 20 were too large by 0.17 eV on average (53% of the measured mean), as an offset and not a factor, and the other hybrids' were larger still. In GaN about 0.07 eV of that comes from how the measured ones are defined. Changes within a host were good to 28%, and those over 0.1 eV had the right sign in 96% of pairs. Ten phonon energies were 37% too low, largely as they leave out the ions beyond the cell.", "light": "Missed. All 16 energies were too low, by 0.45 eV on average (17%; DD-r²SCAN's missed by 12% and HISS's by 11%) and by up to 1.3 in ZnO, though changes over 0.2 eV within a host all had the right sign. Ten widths in GaN were within 11% on average, but their order was unreliable.", "cross_sections": "Missed badly. 30 of 44 got a value. The 16 that release under three times their relaxation energy were off by a median factor of 10, and by up to 10⁵. The other 14 were off by a median factor of about 6,000, and by up to 10¹⁰ or more, nearly all too low, as were all 7 at attractive centres.", "barriers": "Missed. The cross-sections' own had a value for only 11, which missed by 0.02 eV on average, or as much as their size. Of the 16 classical barriers on the curves, 8 were under 0.1 eV, and the rest were 0.12 to 2.3 eV. So a high barrier or a small cross-section here doesn't show that the real capture is slow."}, "known_error": "A random sample, of 69 levels of 25 defects, was repeated in HSE06 in a cell about twice as large, at one k-point. In gaps over 2 eV the levels moved by 0.3% of the gap on average, the relaxation energies by 1.5% of their mean and the barriers by 5% of theirs. In narrower gaps those were 1.3%, 7% and 27%, the last mostly in a few cases. Cross-sections typically moved under twofold, but at worst by over 10⁵ (in Ge). By the later, fuller set of those repeats, about one in nine distances between the minima, and one in seven Huang–Rhys factors, moved by 10% or more. Searching 26 crossings in all coordinates changed their barriers by about 20% of their mean, and lowered 5 by over 0.1 eV. In a small cell, VASP's HSE06 repeated 172 sums of the two relaxation energies to 0.3% of their mean in the wider gaps, and to 0.5% in the narrower. In one more it ended in another electronic state, and was 55% higher. A barrier that rests on an extended curve is rough. Searching 61 defects again, with three times the random moves, found a lower state at 7 of their 183 stable charges (4%).", "definitions": "Q is the mass-weighted distance along the straight line from the higher charge's minimum (x = 0) to the lower's (x = 1). A charge's relaxation energy is its energy at the other's structure above its own minimum. Its phonon energy is from the cell's curvature along Q about that minimum, and its Huang–Rhys factor counts the phonons in its relaxation. A barrier on the curves is the least classical energy at which the two states meet, with the carrier at its band's edge. Tunnelling or a crossing off the line can make a real activation energy far lower, and a repulsive centre's field adds to it. Marcus's is (released − λ)²/4λ, for the mean relaxation energy λ, where the two are within twofold. A capture is inverted if it releases more than the final charge's relaxation energy. Light's energies are vertical ones, between the level and that band's edge. They're given where they lie in the gap and both charges keep the carrier on the defect, and don't show that it glows. A width is at half height, for a Gaussian. It takes one vibration along the line for all those in the cell, and so is narrower than they would give wherever soft and stiff ones both take part. A cross-section is for direct capture by many phonons alone, into one final structure, and is the coefficient over √(3kT/m), with the density-of-states mass. It leaves out capture through excited or hydrogen-like states, other vibrations, Auger capture and light, so a real one can be far larger. The carrier is taken to be in its band, though many oxides trap holes by themselves. A host's atom between the sites, with an empty site beside it, has sometimes just swung aside by about 1 Å, with its bonds whole. A small v is a vacancy.", "band_gap_eV": {"HSE06": 8.11, "DD-r²SCAN": 10.15, "HISS": 9.45, "r²SCAN": 7.15}, "level_above_valence_band_eV": {"HSE06": 2.83, "DD-r²SCAN": 4.16, "HISS": 3.43, "r²SCAN": 2.1}, "distance_between_the_minima_u½Å": {"HSE06": 1.39, "DD-r²SCAN": 1.34, "HISS": 1.41, "r²SCAN": 1.31}, "longest_move_of_an_atom_Å": {"HSE06": 0.13, "DD-r²SCAN": 0.15, "HISS": 0.13, "r²SCAN": 0.15}, "part_of_each_relaxation_energy_from_ions_beyond_the_cell_eV": 0.39, "states": [{"charge": 2, "net_spin_μB": 1, "structure_in_HSE06": "One Cu lies between the sites, with 6 O at 1.93 to 2.06 Å and 2 Al at 2.25 Å.", "relaxation_energy_eV": {"HSE06": 1.46, "DD-r²SCAN": 1.56, "HISS": 1.56, "r²SCAN": 1.34}, "phonon_energy_meV": {"HSE06": 70, "DD-r²SCAN": 75, "HISS": 72, "r²SCAN": 70}, "Huang_Rhys_factor": {"HSE06": 19.0, "DD-r²SCAN": 19.0, "HISS": 20.0, "r²SCAN": 17.0}}, {"charge": 1, "net_spin_μB": 0, "structure_in_HSE06": "One Cu lies between the sites, with 6 O at 2.06 Å and 2 Al at 2.19 Å.", "relaxation_energy_eV": {"HSE06": 1.51, "DD-r²SCAN": 1.57, "HISS": 1.61, "r²SCAN": 1.4}, "phonon_energy_meV": {"HSE06": 69, "DD-r²SCAN": 74, "HISS": 71, "r²SCAN": 70}, "Huang_Rhys_factor": {"HSE06": 20.0, "DD-r²SCAN": 20.0, "HISS": 21.0, "r²SCAN": 18.0}}], "electron_capture": {"reaction": "Cu_i(+2) + e⁻ → Cu_i(+1)", "centre": "attractive", "energy_released_eV": {"HSE06": 5.28, "DD-r²SCAN": 5.99, "HISS": 6.01, "r²SCAN": 5.05}, "barrier_on_the_curves_eV": {"DD-r²SCAN": "over 2.5", "HISS": "over 2.5", "r²SCAN": "over 2.5"}, "Marcus's_barrier_eV": {"HSE06": 2.43, "DD-r²SCAN": "over 2.5", "HISS": "over 2.5", "r²SCAN": 2.49}, "emitted_light_eV": {"HSE06": 3.77, "DD-r²SCAN": 4.42, "HISS": 4.4, "r²SCAN": 3.66}, "its_width_at_0_K_eV": {"HSE06": 0.82, "DD-r²SCAN": 0.85, "HISS": 0.85, "r²SCAN": 0.79}, "absorbed_light_that_frees_the_carrier_eV": {"HSE06": 6.74, "DD-r²SCAN": 7.55, "HISS": 7.57, "r²SCAN": 6.39}, "doubts_on_the_cross_section": "In HSE06 the capture releases over three times its relaxation energy, where one vibration gives far too little, and other routes usually take over. The coupling is that of one of several orbitals of nearly the same energy, so the carrier's own may differ. An attractive centre often captures much faster through its hydrogen-like states.", "direct_multiphonon_cross_section_at_300_K_cm²": {"HSE06": "under 1e-24", "DD-r²SCAN": "under 1e-24", "HISS": "under 1e-24", "r²SCAN": "under 1e-24"}}, "hole_capture": {"reaction": "Cu_i(+1) + h⁺ → Cu_i(+2)", "centre": "repulsive", "energy_released_eV": {"HSE06": 2.83, "DD-r²SCAN": 4.16, "HISS": 3.43, "r²SCAN": 2.1}, "barrier_rests_on_an_extended_curve_in": "HSE06, DD-r²SCAN, HISS and r²SCAN", "Marcus's_barrier_eV": {"HSE06": 0.3, "DD-r²SCAN": 1.08, "HISS": 0.54, "r²SCAN": 0.1}, "emitted_light_eV": {"HSE06": 1.37, "DD-r²SCAN": 2.6, "HISS": 1.87, "r²SCAN": 0.76}, "its_width_at_0_K_eV": {"HSE06": 0.76, "DD-r²SCAN": 0.83, "HISS": 0.79}, "absorbed_light_that_frees_the_carrier_eV": {"HSE06": 4.34, "DD-r²SCAN": 5.73, "HISS": 5.05, "r²SCAN": 3.49}, "doubts_on_the_cross_section": "The coupling along the line is very weak, as it is where symmetry forbids it, so other vibrations, or a band just past the edge, may carry the capture.", "direct_multiphonon_cross_section_at_300_K_cm²": {"HSE06": "under 1e-24", "DD-r²SCAN": "under 1e-24", "HISS": "under 1e-24", "r²SCAN": 3.6e-24}, "in_HSE06": {"coupling_eV_per_u½Å": 0.0001, "coupling_taken_at": "Cu_i(+2)", "Sommerfeld_factor_at_300_K": 0.0013}}, "agreement_between_methods": {"the_level_lies": {"in the gap's lower half": "HSE06, DD-r²SCAN, HISS and r²SCAN"}, "the_lower_barrier_on_the_curves_is": {"the hole's": "HSE06, DD-r²SCAN, HISS and r²SCAN"}, "the_electron's_capture_is": {"inverted": "HSE06, DD-r²SCAN, HISS and r²SCAN"}, "the_hole's_capture_is": {"inverted": "HSE06, DD-r²SCAN, HISS and r²SCAN"}, "range_of_λ_among_the_hybrids_as_percent_of_its_mean": 7}, "atoms_in_HSE06": {"orbital_that_takes_the_carrier": "By Löwdin's projections at x = 0.5 and one k-point, which can make like atoms differ, it has 67% on Cu1 (mostly d), 7% on O1 (mostly p), 7% on O2 (mostly p), 7% on O4 (mostly p) and 7% on O3 (mostly p), and 0% on the half of the atoms that is furthest from the defect.", "bonds_and_near_distances_that_change_most_Å_from_+2_to_+1": ["O1–Cu1 1.935 → 2.059", "Al3–O1 2.072 → 1.948", "O2–Al4 2.072 → 1.948", "O2–Cu1 1.935 → 2.059", "O3–Cu1 1.943 → 2.060", "O4–Cu1 1.943 → 2.059"], "columns": "atom | place at x = 0, in Å from the defect's middle | move to x = 1, in Å | moments at x = 0 and 1, in μB | Bader charges likewise", "nearest_atoms": ["Cu1 | 0.00 0.00 0.00 | 0.00 0.00 0.00 | 0.70 0.00 | 1.11 0.55", "O1 | 1.60 -0.06 -1.09 | 0.11 -0.02 -0.07 | 0.07 0.00 | -1.61 -1.67", "O2 | -1.60 0.06 1.09 | -0.10 0.02 0.07 | 0.07 0.00 | -1.61 -1.67", "O3 | 0.75 -1.42 1.10 | 0.03 -0.10 0.05 | 0.07 0.00 | -1.62 -1.67", "O4 | -0.75 1.42 -1.10 | -0.03 0.10 -0.05 | 0.07 0.00 | -1.61 -1.67", "O5 | 0.90 1.43 1.18 | 0.02 0.00 -0.02 | 0.00 0.00 | -1.67 -1.67", "O6 | -0.90 -1.43 -1.18 | -0.02 0.00 0.02 | 0.00 0.00 | -1.67 -1.67", "Al1 | 0.02 0.03 2.25 | -0.02 -0.03 -0.06 | 0.00 0.00 | 2.58 2.57", "Al2 | -0.02 -0.03 -2.25 | 0.02 0.03 0.06 | 0.00 0.00 | 2.58 2.57"]}, "curves_in_HSE06": {"columns": "x | Q in u½Å | the cell's energy in eV above its own minimum, of Cu_i(+2) | of Cu_i(+1). Brackets mark a point that the curve leaves out, as one charge's electrons are changing their state there or before it, and a dash one that wasn't obtained.", "points": ["-1.46 | -2.03 | 2.615 | 7.007", "-1.08 | -1.51 | 1.411 | 4.994", "-0.72 | -1.00 | 0.609 | 3.371", "-0.36 | -0.50 | 0.146 | 2.077", "0.00 | 0.00 | 0.000 | 1.119", "0.25 | 0.35 | 0.069 | 0.627", "0.50 | 0.70 | 0.273 | 0.278", "0.75 | 1.04 | 0.607 | 0.069", "1.00 | 1.39 | 1.061 | 0.000", "1.36 | 1.88 | (1.769) | 0.139", "1.74 | 2.42 | – | 0.602", "2.12 | 2.95 | – | 1.402", "2.53 | 3.52 | – | 2.605"]}, "host_crystal": {"primitive_cell_Å": ["-4.7596 0.0000 0.0000", "2.3798 -4.1219 0.0000", "-2.3798 1.3740 4.3321"], "supercell_matrix": [[-2, -3, -1], [0, 2, -1], [3, 0, -1]], "nearest_image_Å": 12.7, "means_over_directions_in_r²SCAN": {"optical_permittivity": 3.1, "static_permittivity": 10.1, "mean_longitudinal_optical_phonon_meV": 108}, "masses_of_one_band_and_valley_in_HSE06": {"electron": {"density_of_states": 0.38, "harmonic_mean": 0.38}, "hole": {"density_of_states": 2.1, "harmonic_mean": 0.9}}}, "run_times": ["HSE06 relaxation and search for lower electronic states in our DFT code, 3 runs (191 atoms): 19 to 26 s each on one H100.", "HSE06 in our DFT code: both charges' relaxations, the points of both curves, and the searches for lower electronic states (191 atoms): 155 s on one H100.", "HSE06 relaxation of the perfect supercell, and band edges in the primitive cell, in our DFT code (190 atoms): 22 s on one H200.", "HSE06 electron–phonon couplings with the band edges in our DFT code (191 atoms): 132 s on one H100.", "DD-r²SCAN in our DFT code: both charges' relaxations, the points of both curves, and the searches for lower electronic states (191 atoms): 215 s on one H100.", "DD-r²SCAN relaxation of the perfect supercell, and band edges in the primitive cell, in our DFT code (190 atoms): 14 s on one H200.", "HISS in our DFT code: both charges' relaxations, the points of both curves, and the searches for lower electronic states (191 atoms): 229 s on one H100.", "HISS relaxation of the perfect supercell, and band edges in the primitive cell, in our DFT code (190 atoms): 28 s on one H200.", "r²SCAN in our DFT code: both charges' relaxations, the points of both curves, and the searches for lower electronic states (191 atoms): 718 s on 32 vCPUs (AMD EPYC 9755).", "r²SCAN relaxation of the perfect supercell, and band edges in the primitive cell, in our DFT code (190 atoms): 12 s on 32 vCPUs (AMD EPYC)."]}